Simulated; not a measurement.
{"formula": "BaZrGeO5", "space_group": "C2/c", "property": "large polarons", "method": {"name": "r²SCAN, by Fröhlich's model and Feynman's solution of it, from the band masses, the Born charges and the vibrations at Γ", "program": "dft", "known_error": "In our tests on six simple semiconductors and halides, the electrons' coupling lay within 20% of the value that follows from measurements in five (listed by Devreese, arXiv:cond-mat/0004497) and was half of it in CuCl (whose measured phonon we took from memory), and holes, edges of d or f bands and compounds of Pb, Bi or Po weren't tested."}, "notes": ["Masses are in electron masses, at the polar phonons' energy from each band edge, and α is the Fröhlich coupling. The model leaves out short-range forces, which can trap a carrier whatever its α.", "Here k is in the reciprocal vectors of the cell that is given.", "The remaining notes are on the crystal's structure and ground state.", "The gap in r²SCAN is typically 20 to 30% too narrow, by our tests."], "structure": {"cell": {"a": 7.156, "b": 9.597, "c": 7.636, "beta": 113.46}, "sites": [["Ba", "4e", 0, 0.332, 0.25], ["Zr", "4a", 0, 0, 0], ["Ge", "4e", 0, 0.687, 0.25], ["O", "4e", 0, 0.0661, 0.25], ["O", "8f", 0.0914, 0.207, 0.6117], ["O", "8f", 0.1903, 0.425, 0.9054]], "relaxed_in": "r²SCAN", "starting_structure": "a calculated one from the Alexandria database"}, "values": {"electron_frohlich_coupling": 2.71, "electron_polaron_binding_meV": 166, "electron_polaron_mass_m_e": 1.0, "hole_frohlich_coupling": null, "hole_polaron_binding_meV": null, "hole_polaron_mass_m_e": null, "mean_longitudinal_polar_phonon_meV": 59}, "ground_state": {"method": "r²SCAN", "program": "dft", "energy_above_hull_meV_per_atom": 13, "magnetic_order": "none"}, "notes_on_the_results": {"notes": ["ε∞ is 3.70 and ε₀ is 19.8, and 1/ε∞ − 1/ε₀, as a mean over directions, is 0.218. The longitudinal polar modes that screen most lie between 28 and 98 meV. One mean stands for them only roughly.", "Electrons, at Γ: the conductivity mass is 0.59, and α uses ⟨√m⟩² = 0.59. Summed over the polar modes, α is 2.71, and with a mean phonon of 59 meV the length √(ħ/2mω) is 10.4 Å. The polaron is bound by 166 meV, and its mass is 1.0.", "Holes, at the zone-boundary point k = (0.5, 0.5, 0): the conductivity mass is 1.1, and α uses ⟨√m⟩² = 3.5. Summed over the polar modes, α is 6.43, and with a mean phonon of 59 meV the length √(ħ/2mω) is 4.3 Å. The polaron is bound by 433 meV, and its mass is 38. With the band's anisotropy, the coupling is taken to add to the polaron's mass as α = 8.18 would in a round band. By direction and band, the masses run from about 0.55 to 110 or more, so one mass stands for them only roughly. The polaron's binding and mass are unsure, since so strongly coupled a carrier may well trap itself and hop, which a large polaron's model doesn't describe. Another valley at a point near k = (0.5, 0, −0.49), 0.10 eV further from the gap, is left out. None of these numbers for the holes counts as a value, since in some directions their band turns back short of the energy at which its mass is fitted, which can make the conductivity mass several times too light."]}, "run_times": {"this_property": ["r²SCAN DFPT Γ-point phonons, permittivity and Born charges with their ground state (16 atoms, 45 k-points, further k-points of its own for the field's response): 39 s on 16 vCPUs (AMD EPYC).", "r²SCAN single point with band energies, 2 runs (16 atoms, 45 k-points): 10 s (bands at 105 k-points) and 16 s (bands at 189 k-points) on 16 vCPUs (AMD EPYC).", "r²SCAN single point with band energies, 3 runs (16 atoms, 45 k-points): from 11 s (bands at 10 k-points) to 14 s (bands at 20 k-points) on 4 vCPUs (AMD EPYC), summing to 38 s.", "Together these used 20 vCPU-minutes."]}}